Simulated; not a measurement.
{"formula": "BiGaAlSe4", "space_group": "P4/nnc", "property": "refractive index and optical absorption", "method": {"name": "r²SCAN+rVV10 by independent particles, moved to HSE06's gap, without excitons, local fields, phonons or spin–orbit coupling", "program": "dft", "known_error": "In our tests on 54 crystals with direct gaps over 1.2 eV, it missed the refractive index measured below the gap by 3% on average, while Abbe numbers were about a quarter too high, and absorption near the edge was often only half the measured."}, "notes": ["If p, d or f levels of Bi form a band edge, spin–orbit coupling mixes them, which can brighten a weak or forbidden transition, though not one that parity forbids, and can shrink the spread between polarisations.", "The onsets share the error of HSE06's gap. In our tests on 56 compounds of Tl, Pb or Bi, HSE06 without spin–orbit coupling missed the measured gap by 0.5 eV on average, and was usually too wide.", "The remaining notes are on the crystal's structure and ground state.", "Without spin–orbit coupling, the gap in r²SCAN+rVV10 of a compound of Pb, Bi or Po can be far wider than the real one, as it is in PbTe and Bi₂Te₃.", "With spin–orbit coupling a gap in r²SCAN+rVV10 is usually too narrow, so it needn't be nearer the real one than the gap without."], "caution": "Some of these results are doubtful; see the notes after them.", "structure": {"origin_choice": 2, "cell": {"a": 7.779, "c": 12.482}, "sites": [["Bi", "4e", 0.25, 0.25, 0.1234], ["Ga", "4c", 0.25, 0.75, 0.75], ["Al", "4d", 0.25, 0.75, 0], ["Se", "16k", 0.0768, 0.5889, 0.1245]], "relaxed_in": "r²SCAN+rVV10", "starting_structure": "a calculated one from the Open Quantum Materials Database"}, "values": {"refractive_index_at_long_wavelengths": 2.79, "electronic_permittivity": 7.78, "refractive_index_at_589_nm": 3.08, "refractive_index_at_589_nm_by_polarisation": {"across c": 3.14, "along c": 2.96}, "birefringence_at_long_wavelengths": 0.118, "birefringence_at_589_nm": 0.175, "abbe_number": 7.1, "onset_of_direct_absorption_at_1_per_μm_eV": 3.01, "onset_above_band_gap_eV": 0.11, "onset_of_direct_absorption_at_10_per_μm_eV": 3.11, "direct_absorption_at_589_nm_per_μm": 0, "efficiency_of_an_ideal_solar_cell_0.5_μm_thick_by_direct_absorption_percent": 4.6}, "ground_state": {"method": "r²SCAN+rVV10", "program": "dft", "energy_above_hull_meV_per_atom": 2, "magnetic_order": "none"}, "notes_on_the_results": {"notes": ["Every transition is moved up by 0.43 eV, which makes the least direct gap 2.92 eV, as in HSE06. The band gap in HSE06 is 2.90 eV, and without phonons nothing is absorbed between the two.", "The transition across r²SCAN+rVV10's least direct gap, at A, is weak: its Kane energy 2|p|²/m is 0.93 eV, as a mean over polarisations (1.4 across c and 0.00 along c). Several states lie at each end, and the Kane energy is summed over those at one end. The first transition at that point whose mean Kane energy is 1 eV or more lies 0.06 eV higher.", "Some polarisation reaches 1 per μm at 2.98 eV, and at 3.08 eV all of them do, a spread of 0.10 eV. By axis, it is first reached at 2.98 eV across c and 3.08 eV along c.", "Up to 10 eV, the mean ε₂, smoothed by 0.1 eV, has peaks of 16 at 4.0 eV and 7.7 at 7.1 eV.", "Sunlight (AM1.5G) offers 2.5 mA/cm² above the band gap of 2.90 eV, of which a film 500 nm thick on a mirror, with no reflection at its front, absorbs 1.9. With only the radiative loss of a perfect absorber with that gap, a film's efficiency would be 4.6%.", "Spin–orbit coupling, which is left out, narrows the least direct gap by 0.69 eV, and may move the onsets by as much. The Abbe number would be lower, with the edge so near to blue light. A solar cell's efficiency could be far from this one.", "The remaining notes are on the crystal's structure and ground state.", "The ground state's band edges weren't searched for again with spin–orbit coupling, so its gap with that may be too wide."]}, "run_times": {"this_property": ["HSE06 single point with band energies (28 atoms, 18 k-points, bands at 7 k-points): 41 s on 32 vCPUs (AMD EPYC).", "r²SCAN+rVV10 single point with independent-particle optics (28 atoms, 36 k-points, 18-point k-mesh for the optics, 325 bands, k·p interpolation between the k-points): 3.3 min on 4 vCPUs (AMD EPYC).", "r²SCAN+rVV10 single point with independent-particle optics (28 atoms, 36 k-points, 1 k-point for the optics, 50 empty bands): 32 s on 16 vCPUs (AMD EPYC).", "Together these used 43 vCPU-minutes."]}}